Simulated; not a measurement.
{"material": "amorphous Y₀.₆Zr₀.₄O₁.₇ on InGaP₂", "family": "amorphous insulators on silicon, germanium and other cubic channels", "design": {"channel": "InGaP2", "host": "Y", "guest": "Zr", "share": 0.4, "nitrogen": 0}, "what": "one periodic stack of amorphous Y₀.₆Zr₀.₄O₁.₇ and InGaP₂(001), with two interfaces", "formula": "Ga24In24Y28Zr19O92P40", "method": "A stack is periodic, with two abrupt interfaces on InGaP₂(001), and has no native oxide, interlayer, hydrogen or fixed charge. Both of the channel's faces end in Ga and In. The insulator has just enough extra anions to take the electrons of the faces' cut bonds. The channel is an unstrained, ordered cell of eight atoms, and not a random alloy. The insulator was melted and quenched between the faces by the learned potential PET-MAD, with every mass set to 25 u, under restraints that keep the channel whole, its back bonds free of anions, the anions apart and the film unpolarised. Then r²SCAN relaxed it for up to about eight steps at one k-point, with the channel's inner planes held, and lined up the two sides by the potentials at their atoms. The insulator's edges are medians over 6 cells of the glass alone, which PET-MAD quenched and r²SCAN relaxed. They are from PBE0 with 1/ε∞ of exact exchange, in one snapshot of PET-MAD's zero-point and 300 K vibrations. The channel's edges are HSE06's at r²SCAN's lattice, with the valence edge raised as spin–orbit coupling raises r²SCAN's. The code is our DFT code, but for the channel's lattice and spin–orbit shift and the glass's ε∞, which are VASP's.", "check_against_measurements": {"summary": "This method failed its check, against internal photoemission from one group on 12 channels and photoemission from seven groups on silicon. Between channels, a change in the insulator's conduction edge over the channel's valence edge was 0.68 eV off (root mean square), where 0.5 was allowed and predicting no change gives 0.70. A change of insulator was 0.69 eV off for electrons, against 0.64, and 0.87 for holes, against 0.92. Without silica, both were about twice as far off as predicting no change. Against internal photoemission, the conduction edges of insulators other than silica lay 0.5 eV too low on silicon, on average, and 0.5 eV too high on germanium. Barriers for holes were 0.7 eV too high on average, and Al₂O₃'s and HfO₂'s on silicon 0.9 to 2.3 eV too high. Nine of the alloy channels weren't compared, SiGe among them. The channel's gap, which the barrier for electrons subtracts, is unchecked, as are the density, the permittivity and the bonds.", "properties": {}}, "caveats": ["The potential feels no long-range field, and it sets where the ions near the interface end up, and so the interface's dipole. Melting eight pairs again in r²SCAN moved their mean barriers by up to 0.7 eV, and the standard errors leave that out.", "A stack has a gap if r²SCAN gives it over 0.3 eV at its one k-point. The others are averaged in, and the mean is unsound if they are the majority.", "By our own rule, a cell is partly crystallised if its cations' strongest Bragg peak is over half a perfect crystal's. Glassy ones have 0.15 to 0.4 of it, and some lie between.", "The hybrid's gaps of these glasses can miss those of real films by about 2 eV either way. Silica's is 9.9 eV against a measured 8.9 (Afanas'ev and Stesmans, 2000)."], "this_stack": {"electron_barrier_ev": 1.526, "hole_barrier_ev": 2.563, "r2scan_gap_at_one_k_point_ev": 1.922}, "mean_of_all_stacks": {"electron_barrier_ev": 1.695, "hole_barrier_ev": 2.395, "percent_with_a_gap": 100.0}, "partly_crystallised": false, "strongest_bragg_peak_of_the_cations": 0.229, "mean_atom_of_the_channel_faces": {"bonds_to_insulator_anions": 2.125, "bonds_to_insulator_cations": 0.062, "bonds_along_the_face": 0.0, "share_with_under_four_bonds": 0.062}, "largest_force_left_ev_angstrom": 0.115, "quench_ps": 13.8, "structure_from_learned_potential": {"lattice_angstrom": [[11.355, 0.0, 0.0], [0.0, 11.355, 0.0], [0.0, 0.0, 31.438]], "sites_fractional": [["Ga", 0.006, 0.0143, 0.4459], ["In", 0.2476, 0.2256, 0.4547], ["Ga", 0.0019, 0.4959, 0.4459], ["In", 0.2767, 0.7709, 0.4659], ["Ga", 0.498, 0.9826, 0.4529], ["In", 0.7741, 0.2699, 0.4681], ["Ga", 0.52, 0.5301, 0.4395], ["In", 0.7443, 0.7033, 0.4606], ["P", 0.1239, 0.366, 0.4079], ["P", 0.3892, 0.1146, 0.4067], ["P", 0.1235, 0.8683, 0.4102], ["P", 0.3763, 0.6393, 0.4063], ["P", 0.6178, 0.3661, 0.4124], ["P", 0.8766, 0.1388, 0.4079], ["P", 0.6233, 0.8578, 0.4121], ["P", 0.8849, 0.6239, 0.4046], ["Ga", 0.9992, 0.2505, 0.3619], ["In", 0.2488, 0.9961, 0.3617], ["Ga", 0.0029, 0.7535, 0.3623], ["In", 0.2492, 0.4997, 0.3619], ["Ga", 0.4994, 0.2473, 0.3628], ["In", 0.7484, 0.9987, 0.3645], ["Ga", 0.5027, 0.7524, 0.3613], ["In", 0.7469, 0.4944, 0.3617], ["P", 0.1144, 0.125, 0.316], ["P", 0.3856, 0.375, 0.316], ["P", 0.1144, 0.625, 0.316], ["P", 0.3856, 0.875, 0.316], ["P", 0.6144, 0.125, 0.316], ["P", 0.8856, 0.375, 0.316], ["P", 0.6144, 0.625, 0.316], ["P", 0.8856, 0.875, 0.316], ["Ga", 0.0, 0.0, 0.2709], ["In", 0.25, 0.25, 0.2709], ["Ga", 0.0, 0.5, 0.2709], ["In", 0.25, 0.75, 0.2709], ["Ga", 0.5, 0.0, 0.2709], ["In", 0.75, 0.25, 0.2709], ["Ga", 0.5, 0.5, 0.2709], ["In", 0.75, 0.75, 0.2709], ["P", 0.1144, 0.375, 0.2257], ["P", 0.3856, 0.125, 0.2257], ["P", 0.1144, 0.875, 0.2257], ["P", 0.3856, 0.625, 0.2257], ["P", 0.6144, 0.375, 0.2257], ["P", 0.8856, 0.125, 0.2257], ["P", 0.6144, 0.875, 0.2257], ["P", 0.8856, 0.625, 0.2257], ["Ga", 0.0, 0.25, 0.1806], ["In", 0.25, 0.0, 0.1806], ["Ga", 0.0, 0.75, 0.1806], ["In", 0.25, 0.5, 0.1806], ["Ga", 0.5, 0.25, 0.1806], ["In", 0.75, 0.0, 0.1806], ["Ga", 0.5, 0.75, 0.1806], ["In", 0.75, 0.5, 0.1806], ["P", 0.1144, 0.125, 0.1354], ["P", 0.3856, 0.375, 0.1354], ["P", 0.1144, 0.625, 0.1354], ["P", 0.3856, 0.875, 0.1354], ["P", 0.6144, 0.125, 0.1354], ["P", 0.8856, 0.375, 0.1354], ["P", 0.6144, 0.625, 0.1354], ["P", 0.8856, 0.875, 0.1354], ["Ga", 0.0, 0.0059, 0.0877], ["In", 0.2461, 0.2512, 0.0892], ["Ga", 0.9959, 0.5044, 0.092], ["In", 0.2519, 0.7515, 0.0891], ["Ga", 0.5032, 0.998, 0.0905], ["In", 0.7497, 0.2512, 0.0869], ["Ga", 0.4968, 0.5044, 0.0909], ["In", 0.7476, 0.7536, 0.0881], ["P", 0.1008, 0.3785, 0.0459], ["P", 0.3929, 0.1291, 0.0452], ["P", 0.1299, 0.8939, 0.043], ["P", 0.3887, 0.6244, 0.0447], ["P", 0.6182, 0.3954, 0.0436], ["P", 0.8802, 0.1224, 0.0368], ["P", 0.6067, 0.8721, 0.0411], ["P", 0.8896, 0.6277, 0.0449], ["Ga", 0.9649, 0.2882, 0.9984], ["In", 0.3058, 0.9808, 0.9963], ["Ga", 0.0156, 0.7537, 0.0061], ["In", 0.2266, 0.5161, 0.0049], ["Ga", 0.5108, 0.2567, 0.0045], ["In", 0.7155, 0.0114, 0.9932], ["Ga", 0.5153, 0.7309, 0.9882], ["In", 0.7533, 0.5187, 0.9934], ["O", 0.4855, 0.0784, 0.9113], ["Y", 0.9995, 0.5915, 0.6382], ["O", 0.8876, 0.4132, 0.4779], ["Y", 0.2875, 0.1199, 0.632], ["O", 0.3253, 0.5751, 0.7895], ["Y", 0.8012, 0.7874, 0.918], ["O", 0.3187, 0.4935, 0.5863], ["Zr", 0.2034, 0.5307, 0.5401], ["O", 0.7936, 0.6367, 0.8719], ["O", 0.2945, 0.1727, 0.8609], ["O", 0.8621, 0.1689, 0.678], ["Y", 0.235, 0.2432, 0.724], ["Zr", 0.983, 0.2762, 0.6436], ["O", 0.1196, 0.1708, 0.6541], ["Y", 0.5131, 0.1873, 0.5304], ["Zr", 0.6598, 0.5311, 0.8545], ["Y", 0.9394, 0.2984, 0.898], ["O", 0.2417, 0.3024, 0.7927], ["O", 0.9064, 0.7221, 0.802], ["Zr", 0.2107, 0.5011, 0.836], ["O", 0.4637, 0.8843, 0.8581], ["O", 0.9041, 0.4342, 0.6743], ["Zr", 0.2728, 0.447, 0.6462], ["O", 0.1056, 0.1164, 0.477], ["Y", 0.0014, 0.7786, 0.517], ["Zr", 0.6378, 0.7882, 0.6931], ["O", 0.1784, 0.864, 0.9082], ["Zr", 0.2885, 0.9448, 0.5535], ["Y", 0.7754, 0.7428, 0.5875], ["O", 0.309, 0.0427, 0.701], ["O", 0.1322, 0.1025, 0.761], ["O", 0.0041, 0.9786, 0.7012], ["Y", 0.5009, 0.6888, 0.5442], ["O", 0.1086, 0.4179, 0.6302], ["O", 0.3394, 0.2898, 0.6607], ["O", 0.5901, 0.6131, 0.482], ["O", 0.3799, 0.8956, 0.7682], ["O", 0.3643, 0.2586, 0.5018], ["O", 0.7859, 0.7403, 0.7275], ["O", 0.2617, 0.4686, 0.9408], ["Y", 0.3146, 0.9935, 0.8852], ["O", 0.6985, 0.951, 0.9281], ["Y", 0.8864, 0.0287, 0.8439], ["O", 0.3924, 0.9085, 0.4917], ["O", 0.9089, 0.9109, 0.4772], ["O", 0.8377, 0.5661, 0.6038], ["O", 0.3897, 0.8394, 0.9667], ["Zr", 0.7526, 0.8165, 0.787], ["Y", 0.765, 0.9778, 0.5198], ["Y", 0.6835, 0.4885, 0.6373], ["O", 0.8793, 0.9531, 0.7755], ["O", 0.2112, 0.9165, 0.619], ["Zr", 0.1375, 0.1748, 0.8239], ["O", 0.0655, 0.5944, 0.4879], ["Y", 0.2336, 0.2728, 0.9205], ["O", 0.7894, 0.1777, 0.8799], ["O", 0.187, 0.9766, 0.8258], ["O", 0.6126, 0.4098, 0.8053], ["Y", 0.0096, 0.9611, 0.6273], ["O", 0.1321, 0.6634, 0.9799], ["O", 0.6759, 0.2999, 0.5283], ["O", 0.0377, 0.1154, 0.8797], ["Zr", 0.9374, 0.1129, 0.7377], ["O", 0.948, 0.184, 0.8042], ["O", 0.9608, 0.7795, 0.6489], ["O", 0.645, 0.3811, 0.7031], ["O", 0.833, 0.4159, 0.8514], ["Zr", 0.442, 0.4774, 0.9174], ["O", 0.3544, 0.4092, 0.8656], ["O", 0.4451, 0.3126, 0.9519], ["O", 0.0632, 0.5958, 0.8636], ["O", 0.6366, 0.8407, 0.5504], ["Y", 0.7506, 0.2675, 0.8117], ["O", 0.071, 0.6185, 0.5706], ["O", 0.6181, 0.8957, 0.747], ["O", 0.6021, 0.0658, 0.4869], ["Y", 0.0505, 0.1988, 0.5384], ["O", 0.1126, 0.3416, 0.8655], ["Zr", 0.7805, 0.2228, 0.5741], ["O", 0.1795, 0.8438, 0.5206], ["O", 0.8311, 0.6743, 0.5196], ["O", 0.422, 0.0669, 0.5797], ["Y", 0.2191, 0.627, 0.7341], ["O", 0.0372, 0.6137, 0.7087], ["Y", 0.4278, 0.2713, 0.8169], ["Y", 0.05, 0.9875, 0.9341], ["Y", 0.2659, 0.7063, 0.9325], ["Y", 0.5628, 0.9502, 0.6065], ["O", 0.6054, 0.6131, 0.5926], ["Y", 0.4328, 0.717, 0.8209], ["Zr", 0.2146, 0.9369, 0.7552], ["O", 0.4002, 0.8212, 0.5873], ["O", 0.6127, 0.4178, 0.9029], ["Zr", 0.9274, 0.5595, 0.8258], ["O", 0.1883, 0.0875, 0.5672], ["O", 0.9394, 0.1325, 0.5992], ["O", 0.5868, 0.1609, 0.8409], ["O", 0.8596, 0.3804, 0.9646], ["O", 0.2138, 0.8149, 0.7027], ["O", 0.7038, 0.8521, 0.6411], ["O", 0.9329, 0.8424, 0.9664], ["Y", 0.6133, 0.2289, 0.9157], ["O", 0.0552, 0.2427, 0.9523], ["O", 0.4355, 0.1677, 0.7583], ["Zr", 0.4727, 0.0187, 0.7281], ["O", 0.7584, 0.1789, 0.7496], ["O", 0.4714, 0.8626, 0.6734], ["O", 0.1127, 0.3838, 0.529], ["O", 0.0271, 0.2735, 0.7219], ["O", 0.6774, 0.0777, 0.5743], ["O", 0.5722, 0.088, 0.6784], ["O", 0.3007, 0.6244, 0.6653], ["Zr", 0.3167, 0.7985, 0.6512], ["Y", 0.6744, 0.5237, 0.7472], ["O", 0.6337, 0.6649, 0.7988], ["O", 0.0808, 0.5097, 0.7884], ["Zr", 0.999, 0.4458, 0.7303], ["O", 0.8609, 0.1547, 0.5163], ["O", 0.2713, 0.675, 0.8614], ["O", 0.327, 0.6358, 0.5103], ["O", 0.9203, 0.3409, 0.5812], ["O", 0.9056, 0.8825, 0.5669], ["O", 0.637, 0.174, 0.9804], ["O", 0.2333, 0.0744, 0.9444], ["O", 0.9516, 0.8838, 0.8819], ["O", 0.4374, 0.622, 0.9517], ["O", 0.508, 0.602, 0.8703], ["Zr", 0.6915, 0.2183, 0.6888], ["Y", 0.9253, 0.4975, 0.5395], ["Zr", 0.5921, 0.9919, 0.8732], ["O", 0.129, 0.7874, 0.7748], ["Y", 0.9737, 0.7966, 0.721], ["O", 0.8526, 0.475, 0.7682], ["O", 0.7283, 0.9019, 0.8437], ["O", 0.1992, 0.439, 0.7115], ["Y", 0.097, 0.7948, 0.8452], ["O", 0.6139, 0.6162, 0.6886], ["O", 0.6744, 0.6782, 0.9674], ["O", 0.6985, 0.2939, 0.6264]]}, "structure_after_r2scan": {"lattice_angstrom": [[11.355, 0.0, 0.0], [0.0, 11.355, 0.0], [0.0, 0.0, 31.438]], "sites_fractional": [["Ga", 0.0022, 0.0113, 0.4454], ["In", 0.2427, 0.2223, 0.4555], ["Ga", 0.9991, 0.4941, 0.4458], ["In", 0.2773, 0.7652, 0.4658], ["Ga", 0.4947, 0.9813, 0.4525], ["In", 0.7711, 0.2684, 0.4675], ["Ga", 0.518, 0.5297, 0.4402], ["In", 0.745, 0.702, 0.4604], ["P", 0.1225, 0.3644, 0.4081], ["P", 0.3874, 0.1154, 0.4067], ["P", 0.1221, 0.8657, 0.4104], ["P", 0.3766, 0.6389, 0.4056], ["P", 0.6152, 0.3656, 0.4124], ["P", 0.8754, 0.1388, 0.4074], ["P", 0.6219, 0.8565, 0.4121], ["P", 0.8849, 0.6243, 0.4041], ["Ga", 0.9988, 0.2496, 0.3617], ["In", 0.2475, 0.9948, 0.3622], ["Ga", 0.0029, 0.7535, 0.362], ["In", 0.2481, 0.4982, 0.3621], ["Ga", 0.498, 0.2468, 0.3627], ["In", 0.7472, 0.9977, 0.3647], ["Ga", 0.5029, 0.752, 0.3611], ["In", 0.7458, 0.4939, 0.3621], ["P", 0.1144, 0.125, 0.316], ["P", 0.3856, 0.375, 0.316], ["P", 0.1144, 0.625, 0.316], ["P", 0.3856, 0.875, 0.316], ["P", 0.6144, 0.125, 0.316], ["P", 0.8856, 0.375, 0.316], ["P", 0.6144, 0.625, 0.316], ["P", 0.8856, 0.875, 0.316], ["Ga", 0.0, 0.0, 0.2709], ["In", 0.25, 0.25, 0.2709], ["Ga", 0.0, 0.5, 0.2709], ["In", 0.25, 0.75, 0.2709], ["Ga", 0.5, 0.0, 0.2709], ["In", 0.75, 0.25, 0.2709], ["Ga", 0.5, 0.5, 0.2709], ["In", 0.75, 0.75, 0.2709], ["P", 0.1144, 0.375, 0.2257], ["P", 0.3856, 0.125, 0.2257], ["P", 0.1144, 0.875, 0.2257], ["P", 0.3856, 0.625, 0.2257], ["P", 0.6144, 0.375, 0.2257], ["P", 0.8856, 0.125, 0.2257], ["P", 0.6144, 0.875, 0.2257], ["P", 0.8856, 0.625, 0.2257], ["Ga", 0.0, 0.25, 0.1806], ["In", 0.25, 0.0, 0.1806], ["Ga", 0.0, 0.75, 0.1806], ["In", 0.25, 0.5, 0.1806], ["Ga", 0.5, 0.25, 0.1806], ["In", 0.75, 0.0, 0.1806], ["Ga", 0.5, 0.75, 0.1806], ["In", 0.75, 0.5, 0.1806], ["P", 0.1144, 0.125, 0.1354], ["P", 0.3856, 0.375, 0.1354], ["P", 0.1144, 0.625, 0.1354], ["P", 0.3856, 0.875, 0.1354], ["P", 0.6144, 0.125, 0.1354], ["P", 0.8856, 0.375, 0.1354], ["P", 0.6144, 0.625, 0.1354], ["P", 0.8856, 0.875, 0.1354], ["Ga", 0.0006, 0.0052, 0.0875], ["In", 0.2469, 0.2499, 0.0893], ["Ga", 0.9962, 0.5039, 0.0919], ["In", 0.2523, 0.7507, 0.0891], ["Ga", 0.5038, 0.9966, 0.09], ["In", 0.7493, 0.2505, 0.0868], ["Ga", 0.4974, 0.5034, 0.0909], ["In", 0.7478, 0.753, 0.088], ["P", 0.1007, 0.3761, 0.0462], ["P", 0.3916, 0.1261, 0.0449], ["P", 0.1296, 0.8915, 0.0428], ["P", 0.3882, 0.6224, 0.0446], ["P", 0.6173, 0.3934, 0.0432], ["P", 0.8799, 0.1214, 0.0369], ["P", 0.6051, 0.8688, 0.0406], ["P", 0.8884, 0.6254, 0.0444], ["Ga", 0.9649, 0.2876, 0.9981], ["In", 0.305, 0.9767, 0.9955], ["Ga", 0.0155, 0.7509, 0.0057], ["In", 0.2258, 0.5133, 0.0047], ["Ga", 0.5107, 0.2524, 0.0042], ["In", 0.7162, 0.0081, 0.9932], ["Ga", 0.5119, 0.7259, 0.9879], ["In", 0.7514, 0.5159, 0.9927], ["O", 0.4817, 0.0677, 0.9125], ["Y", 0.9995, 0.5902, 0.6378], ["O", 0.8832, 0.4133, 0.4773], ["Y", 0.2784, 0.112, 0.6314], ["O", 0.3204, 0.5692, 0.7886], ["Y", 0.7987, 0.7829, 0.9177], ["O", 0.3082, 0.4811, 0.5856], ["Zr", 0.2015, 0.5249, 0.5379], ["O", 0.7898, 0.6328, 0.8711], ["O", 0.2918, 0.1668, 0.8605], ["O", 0.8606, 0.1495, 0.679], ["Y", 0.2364, 0.2421, 0.7254], ["Zr", 0.9705, 0.268, 0.6432], ["O", 0.1043, 0.1556, 0.6489], ["Y", 0.5092, 0.1811, 0.5306], ["Zr", 0.6569, 0.5253, 0.8545], ["Y", 0.9368, 0.2968, 0.8984], ["O", 0.2392, 0.3021, 0.7936], ["O", 0.8999, 0.7156, 0.7996], ["Zr", 0.2057, 0.4917, 0.8345], ["O", 0.4577, 0.8761, 0.8576], ["O", 0.8893, 0.4325, 0.6744], ["Zr", 0.2627, 0.4387, 0.6457], ["O", 0.0997, 0.1137, 0.4766], ["Y", 0.9986, 0.7764, 0.5165], ["Zr", 0.6279, 0.7811, 0.6933], ["O", 0.177, 0.8568, 0.9069], ["Zr", 0.2851, 0.9384, 0.5528], ["Y", 0.7755, 0.7404, 0.5886], ["O", 0.301, 0.0433, 0.7006], ["O", 0.1296, 0.105, 0.7612], ["O", 0.0156, 0.9691, 0.7058], ["Y", 0.504, 0.6811, 0.5449], ["O", 0.0969, 0.4078, 0.6331], ["O", 0.3289, 0.2814, 0.6598], ["O", 0.5905, 0.6141, 0.4817], ["O", 0.3678, 0.8965, 0.7668], ["O", 0.3601, 0.2523, 0.5026], ["O", 0.7767, 0.7346, 0.7273], ["O", 0.2596, 0.4638, 0.9409], ["Y", 0.3108, 0.988, 0.8842], ["O", 0.6998, 0.9495, 0.9275], ["Y", 0.8822, 0.0232, 0.8441], ["O", 0.3869, 0.9095, 0.491], ["O", 0.9044, 0.908, 0.4768], ["O", 0.8402, 0.5634, 0.6029], ["O", 0.3868, 0.8338, 0.9661], ["Zr", 0.7439, 0.811, 0.7869], ["Y", 0.7615, 0.9737, 0.52], ["Y", 0.6911, 0.4817, 0.6392], ["O", 0.8692, 0.9492, 0.7752], ["O", 0.2057, 0.9098, 0.618], ["Zr", 0.1331, 0.17, 0.8245], ["O", 0.0643, 0.5919, 0.4877], ["Y", 0.2313, 0.2684, 0.9206], ["O", 0.7889, 0.1764, 0.8792], ["O", 0.1761, 0.9727, 0.825], ["O", 0.6078, 0.4024, 0.8058], ["Y", 0.0043, 0.9619, 0.6286], ["O", 0.1314, 0.6598, 0.9793], ["O", 0.6702, 0.2967, 0.5276], ["O", 0.0333, 0.111, 0.8799], ["Zr", 0.9372, 0.1073, 0.7388], ["O", 0.9452, 0.1789, 0.8039], ["O", 0.9531, 0.7772, 0.6491], ["O", 0.6385, 0.3721, 0.7028], ["O", 0.8297, 0.4124, 0.8512], ["Zr", 0.4394, 0.4703, 0.9174], ["O", 0.3496, 0.4028, 0.8659], ["O", 0.4434, 0.3053, 0.9516], ["O", 0.0591, 0.5886, 0.8616], ["O", 0.6351, 0.8363, 0.5512], ["Y", 0.7483, 0.2633, 0.8121], ["O", 0.071, 0.6107, 0.5705], ["O", 0.6077, 0.8864, 0.7479], ["O", 0.5997, 0.062, 0.4867], ["Y", 0.0453, 0.1945, 0.5383], ["O", 0.1095, 0.3354, 0.8651], ["Zr", 0.7748, 0.2189, 0.5729], ["O", 0.1791, 0.833, 0.5201], ["O", 0.8294, 0.6723, 0.5196], ["O", 0.4161, 0.0606, 0.5799], ["Y", 0.2143, 0.623, 0.7333], ["O", 0.0322, 0.6079, 0.7083], ["Y", 0.4251, 0.266, 0.8176], ["Y", 0.0487, 0.9793, 0.933], ["Y", 0.2653, 0.7003, 0.9318], ["Y", 0.5584, 0.9448, 0.6066], ["O", 0.6084, 0.6058, 0.5933], ["Y", 0.4285, 0.7068, 0.8214], ["Zr", 0.202, 0.9349, 0.7523], ["O", 0.3981, 0.8145, 0.5863], ["O", 0.6102, 0.4096, 0.9024], ["Zr", 0.9227, 0.5543, 0.8242], ["O", 0.183, 0.0794, 0.5652], ["O", 0.9254, 0.1256, 0.5979], ["O", 0.5827, 0.1518, 0.8421], ["O", 0.8586, 0.3777, 0.9642], ["O", 0.2153, 0.8089, 0.7016], ["O", 0.6968, 0.8451, 0.6418], ["O", 0.9325, 0.8385, 0.9656], ["Y", 0.6121, 0.2203, 0.9154], ["O", 0.0552, 0.2432, 0.952], ["O", 0.4312, 0.1649, 0.7581], ["Zr", 0.4634, 0.0132, 0.7282], ["O", 0.757, 0.1766, 0.75], ["O", 0.4634, 0.8571, 0.6728], ["O", 0.1101, 0.378, 0.5267], ["O", 0.0235, 0.2689, 0.7181], ["O", 0.6682, 0.0757, 0.5737], ["O", 0.5702, 0.0801, 0.6793], ["O", 0.2851, 0.6173, 0.6622], ["Zr", 0.3109, 0.79, 0.649], ["Y", 0.6679, 0.5141, 0.7471], ["O", 0.6289, 0.656, 0.799], ["O", 0.0753, 0.5018, 0.7868], ["Zr", 0.9929, 0.4397, 0.7291], ["O", 0.8555, 0.1514, 0.5152], ["O", 0.2672, 0.6671, 0.8608], ["O", 0.3302, 0.6279, 0.5095], ["O", 0.9177, 0.3349, 0.5797], ["O", 0.9036, 0.88, 0.5666], ["O", 0.6371, 0.1701, 0.9804], ["O", 0.2298, 0.0675, 0.9436], ["O", 0.9498, 0.8771, 0.8808], ["O", 0.4369, 0.6152, 0.9516], ["O", 0.5039, 0.5941, 0.8705], ["Zr", 0.6896, 0.2087, 0.6899], ["Y", 0.9233, 0.4948, 0.5394], ["Zr", 0.5865, 0.9829, 0.8735], ["O", 0.1211, 0.7821, 0.7731], ["Y", 0.9642, 0.7882, 0.7224], ["O", 0.8472, 0.4651, 0.7677], ["O", 0.7245, 0.8947, 0.8442], ["O", 0.1986, 0.4345, 0.7116], ["Y", 0.0952, 0.7883, 0.8439], ["O", 0.6064, 0.6085, 0.6892], ["O", 0.6731, 0.6751, 0.9664], ["O", 0.7098, 0.2871, 0.6284]]}, "definitions": "The barrier for holes is the channel's valence edge less the insulator's, and that for electrons is the insulator's conduction edge less the channel's. By our own rule, the glass's valence edge passes over one filled level for every 20 anions, which in oxides usually puts it 0.2 to 0.7 eV under the highest, and with nitrogen can put it further. Its conduction edge passes over up to as many empty levels that are spread over fewer than ten atoms.", "run_times": ["r²SCAN and HSE06 on the channel's crystal in our DFT code (8 atoms): 85 s on 16 vCPUs (Intel Xeon).", "melt, quench and vibrations of the glass with PET-MAD, 6 runs (100 atoms): 1,414 to 1,990 s each on 4 vCPUs (AMD EPYC).", "r²SCAN relaxation of the glass in our DFT code, 6 runs (100 atoms): 198 to 527 s each on 16 vCPUs (AMD EPYC, Intel Xeon).", "levels of the glass in our DFT code, once with HSE06 and twice with dielectric-dependent PBE0, 6 runs (100 atoms): 188 to 588 s each on 16 vCPUs (AMD EPYC, Intel Xeon).", "melt and quench of the insulator on the channel with PET-MAD, 10 runs (227 atoms): 833 to 1,449 s each on 16 vCPUs (AMD EPYC).", "r²SCAN relaxation of the stack in our DFT code, 10 runs (227 atoms): 212 to 388 s each on 16 vCPUs (AMD EPYC, Intel Xeon)."]}